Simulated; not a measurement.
{"formula": "Li2NiZrO4", "space_group": "I-4m2", "property": "magnetic ground state among collinear orders", "method": {"name": "r²SCAN+U (U = 2.4 eV on Ni)", "program": "dft", "known_error": "On oxides and halides with a U in our tests, it told rightly whether a magnet has a net moment or is an antiferromagnet in 158 of 184, missed measured ordered moments by 0.3 μB on average, and gave an order to 10 of 11 that really have none. Its competing phases and elements may have used any of our builds. Put on one zero, their energies agreed within 0.13 meV per atom in nine of ten, but about one magnetic run in fifty ended in another state."}, "notes": ["The moments are spins alone, and a site's is that within a sphere whose radius is about 0.4 of its atom's shortest bond.", "A label such as O1 counts that element's sites, in the structure's order.", "In our tests on oxides of divalent Mn or Ni, the gap in r²SCAN with a U was mostly too narrow, by up to 1.8 eV."], "caution": "Some of these results are doubtful; see the notes after them.", "values": {"magnetic_order": "antiferromagnetic", "kind_of_order_is_decided_in_this_method": true, "net_moment_μB_per_formula_unit": 0.0, "site_moments_μB": {"Ni": [1.66, -1.66], "O1": [0.04, -0.04]}, "list_of_orders": [{"order": "the ground state's order (spins opposed in all of the Ni–Ni pairs at 4.22 Å and half at 5.27 Å)", "energy_meV_per_magnetic_atom": -80}, {"order": "spins opposed in half of the Ni–Ni pairs at 4.22 Å and half at 5.27 Å", "energy_meV_per_magnetic_atom": -42}, {"order": "parallel spins", "energy_meV_per_magnetic_atom": 0}, {"order": "spins opposed in none of the Ni–Ni pairs at 4.22 Å and all at 5.27 Å", "energy_meV_per_magnetic_atom": 0.3}]}, "structure": {"cell": {"a": 4.221, "c": 8.638}, "sites": [["Li", "2a", 0, 0, 0], ["Li", "2c", 0, 0.5, 0.25], ["Ni", "2b", 0, 0, 0.5], ["Zr", "2d", 0, 0.5, 0.75], ["O", "4e", 0, 0, 0.2567], ["O", "4f", 0, 0.5, 0.5098]], "relaxed_in": "r²SCAN+U (U = 2.4 eV on Ni)", "starting_structure": "a calculated one from the Alexandria database"}, "ground_state": {"method": "r²SCAN+U", "program": "dft", "energy_above_hull_meV_per_atom": 16}, "notes_on_the_results": {"notes": ["By their coarse meshes of k-points, the list's energies can be several meV off.", "Spins are opposed in all of the Ni–Ni pairs at 4.22 Å and in half at 5.25 Å. The spins form alternating (110) layers, 3.0 Å apart. The pairs that O bridges at over 140° are Ni–O–Ni at 4.22 Å (175°), all opposed.", "This is the lowest state found from five collinear starts. The list's distances and energies, per Ni, are from rougher runs with fewer k-points, on the structure relaxed from parallel spins. With the two compared states relaxed and with the full k-points, this state lies 82 meV per Ni below parallel spins. The list leaves out the state without moments, which lies at +1881."]}}